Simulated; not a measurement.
{"formula": "Nd2Tc2O7", "space_group": "Fd-3m", "property": "infrared spectrum", "method": {"name": "r²SCAN, from the harmonic vibrations at Γ and the Born charges, with those charges from Berry phases, and with the electronic permittivity in HSE06", "program": "our DFT code", "known_error": "In our tests of r²SCAN on 200 measured infrared and Raman lines of 41 crystals, half of the frequencies were within 1.6% and nine in ten within 7%, soft ones worst, but no intensity was compared with a measurement; none of those tests used our PAW files with 4f in the core or was on a magnet."}, "notes": ["By symmetry, the optical modes are A1g + Eg + 4T2g, seen in Raman spectra alone; 7T1u, seen in infrared spectra alone; and 3A2u + 3Eu + 2T1g + 4T2u, seen in neither.", "Only a few kinds of bond are examined in naming a mode's motion, so it may also stretch others.", "The magnetic order has less symmetry than the atoms, and the modes are averaged over its domains, so any splitting that it causes is left out.", "The lines are at their harmonic, transverse frequencies. Stability away from Γ wasn't calculated. Intensities are areas, averaged over directions and for a mole of the formula as it's written. A relative one has the largest as 100, and is null where symmetry forbids the line. Only the main shares of the kinetic energy are given.", "The remaining notes are on the crystal's structure and ground state.", "Nd is calculated as trivalent, with its 4f electrons held in the core, so their moment and levels are left out. Its PAW file is pslibrary's, regenerated with an added f projector that was set by agreement with VASP.", "r²SCAN can choose the wrong magnetic order, or give one to a crystal that really has none."], "caution": "Some of these results are doubtful; see the notes after them.", "values": {"infrared_active_lines": 7, "strongest_line_cm-1": 380, "its_intensity_km_per_mol": 7857, "total_intensity_km_per_mol": 13527, "highest_polar_longitudinal_frequency_cm-1": 691, "lines": [{"frequency_cm-1": 49, "symmetry": "T2u", "relative_intensity": null, "raman_active": false, "kinetic_energy": "Nd 99%"}, {"frequency_cm-1": 96, "symmetry": "Eu", "relative_intensity": null, "raman_active": false, "kinetic_energy": "Nd 87%"}, {"frequency_cm-1": 111, "symmetry": "T1u", "relative_intensity": 5, "raman_active": false, "kinetic_energy": "Tc 45%, Nd 44%"}, {"frequency_cm-1": 140, "symmetry": "T1u", "relative_intensity": 3, "raman_active": false, "kinetic_energy": "Nd 88%"}, {"frequency_cm-1": 178, "symmetry": "T2u", "relative_intensity": null, "raman_active": false, "kinetic_energy": "Tc 89%"}, {"frequency_cm-1": 205, "symmetry": "Eu", "relative_intensity": null, "raman_active": false, "kinetic_energy": "O 48%, Tc 42%"}, {"frequency_cm-1": 232, "symmetry": "T1u", "relative_intensity": 7, "raman_active": false, "kinetic_energy": "Tc 64%, O 31%"}, {"frequency_cm-1": 257, "symmetry": "T1g", "relative_intensity": null, "raman_active": false, "kinetic_energy": "O 100%"}, {"frequency_cm-1": 259, "symmetry": "A2u", "relative_intensity": null, "raman_active": false, "kinetic_energy": "Nd 43%, Tc 40%, O 17%"}, {"frequency_cm-1": 295, "symmetry": "A2u", "relative_intensity": null, "raman_active": false, "kinetic_energy": "Tc 52%, Nd 48%"}, {"frequency_cm-1": 304, "symmetry": "T1u", "relative_intensity": 0, "raman_active": false, "kinetic_energy": "O 97%"}, {"frequency_cm-1": 305, "symmetry": "T2g", "relative_intensity": null, "raman_active": true, "kinetic_energy": "O 100%"}, {"frequency_cm-1": 316, "symmetry": "T2u", "relative_intensity": null, "raman_active": false, "kinetic_energy": "O 92%"}, {"frequency_cm-1": 340, "symmetry": "Eg", "relative_intensity": null, "raman_active": true, "kinetic_energy": "O 100%"}, {"frequency_cm-1": 375, "symmetry": "A2u", "relative_intensity": null, "raman_active": false, "kinetic_energy": "O 83%"}, {"frequency_cm-1": 380, "symmetry": "T1u", "relative_intensity": 100, "raman_active": false, "kinetic_energy": "O 55%, Tc 38%", "motion": "stretches Tc–O"}, {"frequency_cm-1": 408, "symmetry": "Eu", "relative_intensity": null, "raman_active": false, "kinetic_energy": "O 51%, Tc 47%", "motion": "stretches Tc–O"}, {"frequency_cm-1": 416, "symmetry": "T2g", "relative_intensity": null, "raman_active": true, "kinetic_energy": "O 100%"}, {"frequency_cm-1": 435, "symmetry": "T1u", "relative_intensity": 1, "raman_active": false, "kinetic_energy": "O 89%"}, {"frequency_cm-1": 479, "symmetry": "A1g", "relative_intensity": null, "raman_active": true, "kinetic_energy": "O 100%"}, {"frequency_cm-1": 496, "symmetry": "T1u", "relative_intensity": 55, "raman_active": false, "kinetic_energy": "O 90%", "motion": "stretches Tc–O"}, {"frequency_cm-1": 551, "symmetry": "T2u", "relative_intensity": null, "raman_active": false, "kinetic_energy": "O 97%", "motion": "stretches Tc–O"}, {"frequency_cm-1": 572, "symmetry": "T2g", "relative_intensity": null, "raman_active": true, "kinetic_energy": "O 100%"}, {"frequency_cm-1": 595, "symmetry": "T1g", "relative_intensity": null, "raman_active": false, "kinetic_energy": "O 100%", "motion": "stretches Tc–O"}, {"frequency_cm-1": 706, "symmetry": "T2g", "relative_intensity": null, "raman_active": true, "kinetic_energy": "O 100%", "motion": "stretches Tc–O"}]}, "structure": {"origin_choice": 2, "cell": {"a": 10.449}, "sites": [["Nd", "16c", 0, 0, 0], ["Tc", "16d", 0.5, 0.5, 0.5], ["O", "8a", 0.125, 0.125, 0.125], ["O", "48f", 0.42, 0.125, 0.125]], "relaxed_in": "r²SCAN", "starting_structure": "a calculated one from the Materials Project"}, "ground_state": {"method": "r²SCAN", "program": "our DFT code", "energy_above_hull_meV_per_atom": 0, "magnetic_order_without_4f_moments": "antiferromagnetic"}, "notes_on_the_results": {"notes": ["The field's k-mesh was a little too coarse. So HSE06's response is corrected by half of the change that PBEsol+U shows from that mesh to a converged one, since HSE06's electronic permittivity changed by about that share in our tests. Uncorrected, the mean electronic permittivity is 5.27. In our tests HSE06's electronic permittivity was 5% below the measured one in MnO, and 7 to 25% below PBEsol+U's in four oxides.", "The Born charges, as means over directions and each element's atoms, are 4.14 for Nd, 5.40 for Tc and −2.73 for O. A line's dipole needn't follow from the mean Born charges, since their principal values run from −4.37 to −1.60 for O. A flat surface's strongest phonon polariton, at which the permittivity is −1, lies at 658 cm⁻¹, and most of its motion is that of lines of higher frequency than the one at 380 cm⁻¹.", "The remaining notes are on the crystal's structure and ground state.", "In its magnetic order, a distortion shifts atoms by up to 0.03 Å, which is averaged out in the structure that is given.", "Without a U, the gap in r²SCAN of a compound with moments on an open d shell can be several times too narrow."]}, "run_times": {"this_property": ["Our DFT code, r²SCAN finite-difference Γ-point phonons with their ground state (44 atoms, 36 k-points, spin-polarised): 24 min on 16 vCPUs (AMD EPYC).", "Our DFT code, r²SCAN single point with Berry-phase polarisation, 18 runs (44 atoms, 48 k-points, spin-polarised): 37 s to 2.8 min each on 16 vCPUs, summing to 33 min.", "Our DFT code, HSE06 single point (44 atoms, 8 k-points, spin-polarised): 5.0 min on 16 vCPUs (AMD EPYC).", "Our DFT code, HSE06 DFPT permittivity and Born charges with their ground state (44 atoms, 8 k-points, spin-polarised): 52 min on 32 vCPUs (Intel Xeon).", "Our DFT code, PBEsol+U single point (44 atoms, 3×3×3 k-mesh, spin-polarised): 51 s on 4 vCPUs (AMD EPYC).", "Our DFT code, PBEsol+U single point (44 atoms, 64 k-points, spin-polarised): 47 s on 16 vCPUs (Intel Xeon).", "Our DFT code, PBEsol+U single point with band energies, 2 runs (44 atoms, 64 k-points, spin-polarised): 80 s (bands at 6 k-points) and 3.3 min (bands at 29 k-points) on 16 vCPUs (Intel Xeon).", "Our DFT code, PBEsol+U DFPT permittivity and Born charges with their ground state (44 atoms, 8 k-points, spin-polarised): 5.6 min on 16 vCPUs (Intel Xeon).", "Our DFT code, PBEsol+U DFPT permittivity and Born charges with their ground state (44 atoms, 36 k-points, 144-point k-mesh for the field's response in a reduced basis, spin-polarised): 16 min on 32 vCPUs (Intel Xeon).", "Together these used 56 vCPU-hours."]}}